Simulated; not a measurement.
{"formula": "ScSbO4", "space_group": "Cmmm", "property": "band gap under pressure", "method": {"name": "r²SCAN, from cells of slightly less and more volume with the shape and atoms relaxed, at 0 K", "program": "dft", "known_error": "In our tests of r²SCAN on nine mostly stiff crystals without moments, the gap's dE/d ln V was on average 1.0 eV from the measured one and its dE/dP 7 meV per GPa, though a soft crystal's error per GPa can be many times that."}, "notes": ["The slopes leave out spin–orbit coupling, which can change them.", "The remaining notes are on the crystal's structure and ground state.", "The gap in r²SCAN is typically 20 to 30% too narrow, by our tests."], "values": {"gap_slope_with_pressure_meV_per_GPa": 32.6, "gap_slope_with_log_volume_eV": -6.09, "least_direct_gap_slope_with_log_volume_eV": -6.09, "hydrostatic_bulk_modulus_GPa": 187}, "structure": {"cell": {"a": 6.598, "b": 6.88, "c": 3.136}, "sites": [["Sc", "2a", 0, 0, 0], ["Sb", "2c", 0.5, 0, 0.5], ["O", "4h", 0.205, 0, 0.5], ["O", "4i", 0, 0.3129, 0]], "relaxed_in": "r²SCAN", "starting_structure": "a calculated one, made by putting other elements into a structure from the Materials Project or the Crystallography Open Database and relaxing it with the learned potential PET-OMat"}, "ground_state": {"method": "r²SCAN", "program": "dft", "energy_above_hull_meV_per_atom": 0, "band_gap_eV": 2.35, "band_gap_with_spin_orbit_eV": 2.35, "magnetic_order": "none"}, "notes_on_the_results": {"notes": ["With 2% less and more volume (steps of 0.02 in ln V), and the shape and atoms relaxed, the pressure changes by +3.93 and −3.53 GPa, which is a bulk modulus of 187 GPa. Each 1% of volume changes a by 0.30%, b by 0.50% and c by 0.20%.", "The r²SCAN gap changes by +123 meV when squeezed and by −120 meV when stretched, so dE/d ln V is −6.09 eV and dE/dP is 32.6 meV per GPa.", "The gap stays direct, so the least direct gap has nearly the same slope."]}, "run_times": {"this_property": ["r²SCAN relaxation in a fixed cell, 6 runs (6 atoms, 512 k-points): from 7 s (1 step) to 12 s (3 steps) on 4 vCPUs (AMD EPYC), summing to 62 s.", "r²SCAN single point with band energies, 3 runs (6 atoms, 128 k-points, bands at 68 k-points): 6 s each on 4 vCPUs (AMD EPYC), summing to 18 s.", "Together these used 5.3 vCPU-minutes."]}}